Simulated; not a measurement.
{"formula": "GdTiGe", "space_group": "P4/nmm", "property": "Bader charges", "method": {"name": "r²SCAN, with Bader's analysis of the density", "program": "our DFT code", "known_error": "In our tests on over 100 crystals, our DFT code's and VASP's mean charges of an element differed by 0.01 e in the median, and by about 0.3 e at most, in perchlorates, where our DFT code's match a calculation with all the electrons."}, "notes": ["A Bader charge is not an oxidation state: in a salt it's usually smaller, and in an alloy it also counts how the atoms share the space.", "Our own script averages the atoms' charges, and gives any maximum of the density on a bond between two like atoms of a non-metal or metalloid to those atoms.", "Electrons between the atoms, as in an electride, count as an atom's unless the density has a maximum there.", "The remaining notes are on the crystal's structure and ground state.", "A real form can lie above another if it is made at high pressure or temperature. DFT can also misrank two forms, as r²SCAN puts rutile above anatase, and hcp Co above bcc.", "r²SCAN can give a metal moments that are too large, or that the real one lacks, and can choose the wrong order."], "structure": {"origin_choice": 2, "cell": {"a": 4.047, "c": 7.859}, "sites": [["Gd", "2c", 0.25, 0.25, 0.3524], ["Ti", "2a", 0.75, 0.25, 0], ["Ge", "2c", 0.25, 0.25, 0.7677]], "relaxed_in": "r²SCAN", "starting_structure": "a measured one from the Crystallography Open Database"}, "values": {"mean_charges_e": {"Gd": 1.28, "Ti": 0.86, "Ge": -2.14}, "mean_basin_volumes_Å3": {"Gd": 20.7, "Ti": 14.0, "Ge": 29.7}}, "ground_state": {"method": "r²SCAN", "program": "our DFT code", "energy_above_hull_meV_per_atom": 6, "magnetic_order": "antiferromagnetic"}, "notes_on_the_results": {"notes": ["The remaining notes are on the crystal's structure and ground state.", "The crystal lies 6 meV per atom above another structure of this formula, a measured one (COD 1522160) in space group I4/mmm."]}, "run_times": {"this_property": ["Our DFT code, r²SCAN single point with Bader charges (12 atoms, 324 k-points, spin-polarised): 34 s on 16 vCPUs (AMD EPYC)."]}}